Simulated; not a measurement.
{"formula": "Fe5Pt4Au", "space_group": "P4/mmm", "property": "orbital make-up of the electronic states", "method": {"name": "r²SCAN, with Löwdin's projections of the states", "program": "our DFT code", "known_error": "In our tests on 61 crystals, our DFT code and VASP agreed within 0.05 eV on a centre and 1 point on a share nine times in ten, but another choice of orbitals often changes a share by 10 to 60% of itself, and typically moves a centre by 0.1 eV, or by 0.3 for an early metal's d and 0.7 for a metal's p."}, "notes": ["Our DFT code projects the states on free atoms' orbitals, made orthogonal by Löwdin's method, and our own script averages over energy, so counts and shares are approximate.", "A shell's centre is the mean energy of the middle 80% of its filled states, over all its element's atoms, and its marks are the means around their 10% and 90% points. Its count includes its share of the bonds, so a formally empty shell has one too.", "Energies are from the Fermi level, and states are counted down to −12 eV. A shell may have gaps between its marks, so its centre is a mean and needn't be a level. Weight in a distant band can pull a mark far out, and the centre too.", "Densities of states are of both spins, and are converged to about 5%, except beside narrow peaks and in dips. Those at the Fermi level are averaged over about 0.1 eV, so beside a steep edge they take in its tail.", "The rest of the states lies in shells that aren't named, such as most elements' outer s, or in no orbital, as between the atoms. Most metals' empty p shells aren't projected on, so their neighbours' counts and shares take in part of that weight.", "These states are calculated without spin–orbit coupling, which would split Au 5d and Pt 5d.", "The remaining notes are on the crystal's structure and ground state.", "r²SCAN puts the magnetic metals Cr, Fe and Co too low in energy beside many of their compounds, so one that has been made can seem unstable, most of all where that element is among its competing phases.", "r²SCAN can give a metal moments that are too large, or that the real one lacks, and can choose the wrong order."], "caution": "The crystal's structure or ground state is in some doubt; see the notes after the results.", "values": {"filled_shells": {"Fe 3d": {"electrons_per_atom": 6.5, "centre_eV": -3.24, "lower_mark_eV": -5.5, "upper_mark_eV": -0.7}, "Pt 5d": {"electrons_per_atom": 9.0, "centre_eV": -3.82, "lower_mark_eV": -6.1, "upper_mark_eV": -1.5}, "Au 5d": {"electrons_per_atom": 9.7, "centre_eV": -5.24, "lower_mark_eV": -7.0, "upper_mark_eV": -3.0}}, "states_at_the_fermi_level_per_eV_per_atom": 0.63, "mean_states_per_eV_per_atom_in_ranges_from_the_fermi_level": {"−1.5 to 0 eV": 0.85, "−0.3 to 0 eV": 0.71, "0 to 0.3 eV": 0.53, "0 to 1.5 eV": 0.81}, "shares_at_the_fermi_level_percent": {"Fe 3d": 64, "Pt 5d": 14, "Au 5d": 3, "the rest": 19}, "states_at_the_fermi_level_per_eV_per_atom_of_its_element": {"Fe 3d": 0.81, "Pt 5d": 0.23, "Au 5d": 0.17}}, "structure": {"cell": {"a": 2.736, "c": 18.845}, "sites": [["Fe", "1a", 0, 0, 0], ["Fe", "2g", 0, 0, 0.1973], ["Fe", "2g", 0, 0, 0.3937], ["Pt", "2h", 0.5, 0.5, 0.0986], ["Pt", "2h", 0.5, 0.5, 0.296], ["Au", "1d", 0.5, 0.5, 0.5]], "relaxed_in": "r²SCAN", "starting_structure": "a calculated one from the Alexandria database"}, "ground_state": {"method": "r²SCAN", "program": "our DFT code", "energy_above_hull_meV_per_atom": 28, "magnetic_order": "ferromagnetic", "kind_of_order_is_decided_in_this_method": false}, "notes_on_the_results": {"notes": ["Within 1.5 eV of the Fermi level the density of states, per eV and atom and averaged over about 0.1 eV, is highest (1.33) at +1.30 eV. Within 1.5 eV of the Fermi level it is lowest (0.43) at +0.40 eV.", "The remaining notes are on the crystal's structure and ground state.", "The magnetic order is undecided, since the lowest states are too close to rank with confidence."]}, "run_times": {"this_property": ["Our DFT code, r²SCAN single point with density of states (10 atoms, 507 k-points, 2,304-point k-mesh for the density of states, spin-polarised): 50 s on 16 vCPUs (AMD EPYC)."]}}